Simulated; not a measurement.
{"formula": "ZrIrSn", "space_group": "P-62c", "property": "a calculation that gave no result", "of": "relaxed structure and ground state", "method": {"name": "AM05", "program": "VASP 6.6.1", "in_general": "The crystal is relaxed with density functional theory in VASP, a plane-wave PAW code, using AM05, a GGA functional, with spin. DFT starts from a learned potential's guess (PET-MAD or PET-OMat) where that lies near the starting structure, and from the starting structure too where the guess goes far. A few collinear magnetic orders are tried wherever a moment survives, and the relaxation keeps the starting symmetry unless such an order lowers it. All this is at 0 K, for perfectly ordered crystals, without zero-point energy, spin–orbit coupling, a Hubbard U or long-range dispersion forces. VASP gives the energies, forces and stresses, and our own optimiser moves the atoms and the cell, with the stress corrected for the finite cutoff."}, "notes": ["Its times may leave out other runs that it had begun."], "structure": {"relaxed_in": null, "starting_structure": "a calculated one from the Materials Project", "before_relaxation": {"space_group": "P-62c", "cell": {"a": 7.352, "c": 7.406}, "sites": [["Zr", "6h", 0.0189, 0.4045, 0.25], ["Ir", "2b", 0, 0, 0.25], ["Ir", "4f", "1/3", "2/3", 0.5385], ["Sn", "6g", 0.7296, 0, 0]]}}, "notes_on_the_results": {"notes": ["The electrons did not reach self-consistency."]}, "run_times": {"this_calculation": ["The learned potential PET-MAD, first guess at the structure, which DFT may not use (18 atoms): 11 s on 4 vCPUs (AMD EPYC).", "VASP, AM05 single point (18 atoms, 3×3×3 k-mesh, spin-polarised, light settings): 1.8 min on 32 vCPUs (AMD EPYC).", "The learned potential PET-OMat, finite-difference Hessian to precondition DFT's relaxation (18 atoms): 14 s on 4 vCPUs (AMD EPYC).", "VASP, AM05 relaxation, with its SCF unconverged, 2 runs (18 atoms, 4×4×4 k-mesh): 2.1 to 2.2 min each on 32 vCPUs (AMD EPYC).", "VASP, check of an input that wasn't run, unfinished: 1 s on 32 vCPUs (Intel Xeon).", "Together these used 3.3 vCPU-hours."]}}